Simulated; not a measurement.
{"formula": "ScPdZn2", "space_group": "Fm-3m", "property": "orbital make-up of the electronic states", "method": {"name": "r²SCAN, with Löwdin's projections of the states", "program": "our DFT code", "known_error": "In our tests on 61 crystals, our DFT code and VASP agreed within 0.05 eV on a centre and 1 point on a share nine times in ten, but another choice of orbitals often changes a share by 10 to 60% of itself, and typically moves a centre by 0.1 eV, or by 0.3 for an early metal's d and 0.7 for a metal's p."}, "notes": ["Our DFT code projects the states on free atoms' orbitals, made orthogonal by Löwdin's method, and our own script averages over energy, so counts and shares are approximate.", "A shell's centre is the mean energy of the middle 80% of its filled states, over all its element's atoms, and its marks are the means around their 10% and 90% points. Its count includes its share of the bonds, so a formally empty shell has one too.", "In our tests against measurement (in arXiv:1505.05245 and arXiv:2007.11150), r²SCAN put the d states of Zn and Cd 1.6 to 3.2 eV too high.", "Energies are from the Fermi level, and states are counted down to −12 eV, or −17 for Sc 3d and Zn 3d. A shell may have gaps between its marks, so its centre is a mean and needn't be a level. Weight in a distant band can pull a mark far out, and the centre too.", "Densities of states are of both spins, and are converged to about 5%, except beside narrow peaks and in dips. Those at the Fermi level are averaged over about 0.1 eV, so beside a steep edge they take in its tail.", "The rest of the states lies in shells that aren't named, such as most elements' outer s, or in no orbital, as between the atoms. Most metals' empty p shells aren't projected on, so their neighbours' counts and shares take in part of that weight.", "The d shell of Sc is wide enough to take in part of the neighbours' states, so its weight in the filled states and at the Fermi level can be too high."], "structure": {"cell": {"a": 6.276}, "sites": [["Sc", "4a", 0, 0, 0], ["Pd", "4b", 0.5, 0.5, 0.5], ["Zn", "8c", 0.25, 0.25, 0.25]], "relaxed_in": "r²SCAN", "starting_structure": "a calculated one from the Materials Project"}, "values": {"filled_shells": {"Sc 3d": {"electrons_per_atom": 2.3, "centre_eV": -1.85, "lower_mark_eV": -5.7, "upper_mark_eV": -0.2}, "Pd 4d": {"electrons_per_atom": 9.4, "centre_eV": -3.22, "lower_mark_eV": -4.8, "upper_mark_eV": -2.1}, "Zn 3d": {"electrons_per_atom": 9.9, "centre_eV": -7.35, "lower_mark_eV": -7.6, "upper_mark_eV": -7.0}}, "states_at_the_fermi_level_per_eV_per_atom": 0.37, "mean_states_per_eV_per_atom_in_ranges_from_the_fermi_level": {"−1.5 to 0 eV": 0.52, "−0.3 to 0 eV": 0.51, "0 to 0.3 eV": 0.32, "0 to 1.5 eV": 0.37}, "shares_at_the_fermi_level_percent": {"Sc 3d": 59, "Pd 4d": 10, "Zn 3d": 1, "the rest": 30}, "states_at_the_fermi_level_per_eV_per_atom_of_its_element": {"Sc 3d": 0.87, "Pd 4d": 0.15, "Zn 3d": 0.008}}, "ground_state": {"method": "r²SCAN", "program": "our DFT code", "energy_above_hull_meV_per_atom": 32, "magnetic_order": "none"}, "notes_on_the_results": {"notes": ["Within 1.5 eV of the Fermi level the density of states, per eV and atom and averaged over about 0.1 eV, is highest (0.74) at −0.35 eV. It stays above half of that from −1.33 to +0.03 eV. Within 1.5 eV of the Fermi level it is lowest (0.30) at +0.30 eV."]}, "run_times": {"this_property": ["Our DFT code, r²SCAN single point with density of states (4 atoms, 10×10×10 k-mesh, 18×18×18 k-mesh for the density of states): 15 s on 4 vCPUs (Intel Xeon)."]}}